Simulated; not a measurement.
{"series": "A free film of a compound in the phase monoclinic (P2₁/c) with (010) faces, 6 layers of cations thick, at its crystal's own lattice, with 1 × (HF taken up) on each face of the cell", "what_changes": "the compound", "about": "These values are gathered from the members' own records, and the series may have further members that aren't given here. A pair of members is compared in the methods that have both. The methods disagree on it if two put it in opposite orders, each by more than any stated margin, and it's otherwise too close to tell if one is within that margin. Signs are counted likewise. A percentage is null where the mean size is within the margin. Agreement between methods doesn't show that they're right.", "quantities": [{"quantity": "the mean surface energy of its two faces, against free HF at 0 K, in J/m²", "methods_and_checks": ["Single points, in VASP unless another code is named, on r²SCAN+rVV10 structures that the learned potential PET-MAD searched, at 0 K with static nuclei. One-shot HSE06 is HSE06's energy and levels on r²SCAN+rVV10's orbitals, without self-consistency. It hasn't been checked against measurements. A search with twice the effort, from another seed, found a lower form, by over 0.02 J/m², in 3 of 34 films with an ending or moved ions that keep their phase. The largest gain was 0.09 J/m², or 8% of their mean surface energy. The records give the forms so found, but a film with no such start may have missed as much."], "members": [{"member": "HfO2", "r²SCAN+rVV10": 0.518, "r²SCAN": 0.347, "PBEsol": 0.345, "LDA": 0.351, "one-shot HSE06": 0.346, "HSE06": 0.343}, {"member": "ZrO2", "r²SCAN+rVV10": 0.429, "r²SCAN": 0.273, "PBEsol": 0.285, "LDA": 0.295, "one-shot HSE06": 0.286, "HSE06": 0.283}, {"member": "Hf0.5Zr0.5O2", "r²SCAN+rVV10": 0.47, "r²SCAN": 0.306, "PBEsol": 0.312, "LDA": 0.32, "one-shot HSE06": 0.313, "HSE06": 0.31}], "agreement": {"margin": 0.02, "all methods": {"on_each_member's_sign": {"agree": 3, "disagree": 0}, "on_each_pair's_order": {"agree": 3, "disagree": 0}}, "r²SCAN against r²SCAN+rVV10": {"on_each_member's_sign": {"agree": 3, "disagree": 0}, "on_each_pair's_order": {"agree": 3, "disagree": 0}, "mean_difference": -0.164, "mean_absolute_difference_as_percent_of_the_mean_size": 34.7, "mean_absolute_difference_in_changes_between_members_as_percent_of_their_mean_size": 16.9}, "PBEsol against r²SCAN+rVV10": {"on_each_member's_sign": {"agree": 3, "disagree": 0}, "on_each_pair's_order": {"agree": 3, "disagree": 0}, "mean_difference": -0.158, "mean_absolute_difference_as_percent_of_the_mean_size": 33.5, "mean_absolute_difference_in_changes_between_members_as_percent_of_their_mean_size": 32.6}, "LDA against r²SCAN+rVV10": {"on_each_member's_sign": {"agree": 3, "disagree": 0}, "on_each_pair's_order": {"agree": 3, "disagree": 0}, "mean_difference": -0.15, "mean_absolute_difference_as_percent_of_the_mean_size": 31.8, "mean_absolute_difference_in_changes_between_members_as_percent_of_their_mean_size": 37.1}, "one-shot HSE06 against r²SCAN+rVV10": {"on_each_member's_sign": {"agree": 3, "disagree": 0}, "on_each_pair's_order": {"agree": 3, "disagree": 0}, "mean_difference": -0.157, "mean_absolute_difference_as_percent_of_the_mean_size": 33.3, "mean_absolute_difference_in_changes_between_members_as_percent_of_their_mean_size": 32.6}, "HSE06 against r²SCAN+rVV10": {"on_each_member's_sign": {"agree": 3, "disagree": 0}, "on_each_pair's_order": {"agree": 3, "disagree": 0}, "mean_difference": -0.16, "mean_absolute_difference_as_percent_of_the_mean_size": 33.9, "mean_absolute_difference_in_changes_between_members_as_percent_of_their_mean_size": 32.6}}}, {"quantity": "the film's energy over the compound's usual crystal, against free HF at 0 K, in meV per cation", "methods_and_checks": ["Single points, in VASP unless another code is named, on r²SCAN+rVV10 structures that the learned potential PET-MAD searched, at 0 K with static nuclei. One-shot HSE06 is HSE06's energy and levels on r²SCAN+rVV10's orbitals, without self-consistency. It hasn't been checked against measurements. A search with twice the effort, from another seed, found a lower form, by over 0.02 J/m², in 3 of 34 films with an ending or moved ions that keep their phase. The largest gain was 0.09 J/m², or 8% of their mean surface energy. The records give the forms so found, but a film with no such start may have missed as much."], "members": [{"member": "HfO2", "r²SCAN+rVV10": 142.1, "r²SCAN": 95.2, "PBEsol": 94.6, "LDA": 96.2, "one-shot HSE06": 94.8, "HSE06": 93.9}, {"member": "ZrO2", "r²SCAN+rVV10": 119.7, "r²SCAN": 76.1, "PBEsol": 79.6, "LDA": 82.4, "one-shot HSE06": 79.6, "HSE06": 78.8}, {"member": "Hf0.5Zr0.5O2", "r²SCAN+rVV10": 129.8, "r²SCAN": 84.7, "PBEsol": 86.2, "LDA": 88.3, "one-shot HSE06": 86.6, "HSE06": 85.7}], "agreement": {"margin": 3.0, "all methods": {"on_each_member's_sign": {"agree": 3, "disagree": 0}, "on_each_pair's_order": {"agree": 3, "disagree": 0}}, "r²SCAN against r²SCAN+rVV10": {"on_each_member's_sign": {"agree": 3, "disagree": 0}, "on_each_pair's_order": {"agree": 3, "disagree": 0}, "mean_difference": -45.2, "mean_absolute_difference_as_percent_of_the_mean_size": 34.6, "mean_absolute_difference_in_changes_between_members_as_percent_of_their_mean_size": 14.7}, "PBEsol against r²SCAN+rVV10": {"on_each_member's_sign": {"agree": 3, "disagree": 0}, "on_each_pair's_order": {"agree": 3, "disagree": 0}, "mean_difference": -43.7, "mean_absolute_difference_as_percent_of_the_mean_size": 33.5, "mean_absolute_difference_in_changes_between_members_as_percent_of_their_mean_size": 33.0}, "LDA against r²SCAN+rVV10": {"on_each_member's_sign": {"agree": 3, "disagree": 0}, "on_each_pair's_order": {"agree": 3, "disagree": 0}, "mean_difference": -41.6, "mean_absolute_difference_as_percent_of_the_mean_size": 31.8, "mean_absolute_difference_in_changes_between_members_as_percent_of_their_mean_size": 38.4}, "one-shot HSE06 against r²SCAN+rVV10": {"on_each_member's_sign": {"agree": 3, "disagree": 0}, "on_each_pair's_order": {"agree": 3, "disagree": 0}, "mean_difference": -43.5, "mean_absolute_difference_as_percent_of_the_mean_size": 33.4, "mean_absolute_difference_in_changes_between_members_as_percent_of_their_mean_size": 32.1}, "HSE06 against r²SCAN+rVV10": {"on_each_member's_sign": {"agree": 3, "disagree": 0}, "on_each_pair's_order": {"agree": 3, "disagree": 0}, "mean_difference": -44.4, "mean_absolute_difference_as_percent_of_the_mean_size": 34.0, "mean_absolute_difference_in_changes_between_members_as_percent_of_their_mean_size": 32.6}}}, {"quantity": "the film's gap, in eV", "methods_and_checks": ["Single points, in VASP unless another code is named, on r²SCAN+rVV10 structures that the learned potential PET-MAD searched, at 0 K with static nuclei. One-shot HSE06 is HSE06's energy and levels on r²SCAN+rVV10's orbitals, without self-consistency. The crystals' ionisation energies in HSE06, one-shot or self-consistent, against 9 from photoemission on oxides and GaN: 7% off on average (our mark is 10%), and 3 are too large in size; the changes between them are 71% off (mark 50%), and 24 of 27 go the right way. This missed our marks. A search with twice the effort, from another seed, found a lower form, by over 0.02 J/m², in 3 of 34 films with an ending or moved ions that keep their phase. The largest gain was 0.09 J/m², or 8% of their mean surface energy. The records give the forms so found, but a film with no such start may have missed as much. With hydrogen on the faces, the levels depend on which of several nearly tied arrangements is lowest. In 33 of our first 94 watered films with several forms, those within 0.1 eV of each other differed by over 0.5 eV in the vacuum's step, and by up to 1.9 eV, or 30% of an ionisation energy. One-shot gaps are wider than self-consistent ones by 10% in TiO2, 32% in CeO2, and within 5% of them in our other compounds that had both."], "members": [{"member": "HfO2", "r²SCAN+rVV10": 4.74, "one-shot HSE06": 5.98, "HSE06": 5.86}, {"member": "ZrO2", "r²SCAN+rVV10": 4.35, "one-shot HSE06": 5.55, "HSE06": 5.45}, {"member": "Hf0.5Zr0.5O2", "r²SCAN+rVV10": 4.46, "one-shot HSE06": 5.67, "HSE06": 5.56}], "agreement": {"margin": 0.05, "all methods": {"on_each_member's_sign": {"agree": 3, "disagree": 0}, "on_each_pair's_order": {"agree": 3, "disagree": 0}}, "one-shot HSE06 against r²SCAN+rVV10": {"on_each_member's_sign": {"agree": 3, "disagree": 0}, "on_each_pair's_order": {"agree": 3, "disagree": 0}, "mean_difference": 1.22, "mean_absolute_difference_as_percent_of_the_mean_size": 26.9, "mean_absolute_difference_in_changes_between_members_as_percent_of_their_mean_size": 10.3}, "HSE06 against r²SCAN+rVV10": {"on_each_member's_sign": {"agree": 3, "disagree": 0}, "on_each_pair's_order": {"agree": 3, "disagree": 0}, "mean_difference": 1.11, "mean_absolute_difference_as_percent_of_the_mean_size": 24.5, "mean_absolute_difference_in_changes_between_members_as_percent_of_their_mean_size": 5.1}}}, {"quantity": "the crystal's ionisation energy through the film's faces, as their mean, in eV", "methods_and_checks": ["Single points, in VASP unless another code is named, on r²SCAN+rVV10 structures that the learned potential PET-MAD searched, at 0 K with static nuclei. One-shot HSE06 is HSE06's energy and levels on r²SCAN+rVV10's orbitals, without self-consistency. The crystals' ionisation energies in HSE06, one-shot or self-consistent, against 9 from photoemission on oxides and GaN: 7% off on average (our mark is 10%), and 3 are too large in size; the changes between them are 71% off (mark 50%), and 24 of 27 go the right way. This missed our marks. A search with twice the effort, from another seed, found a lower form, by over 0.02 J/m², in 3 of 34 films with an ending or moved ions that keep their phase. The largest gain was 0.09 J/m², or 8% of their mean surface energy. The records give the forms so found, but a film with no such start may have missed as much. With hydrogen on the faces, the levels depend on which of several nearly tied arrangements is lowest. In 33 of our first 94 watered films with several forms, those within 0.1 eV of each other differed by over 0.5 eV in the vacuum's step, and by up to 1.9 eV, or 30% of an ionisation energy. One-shot gaps are wider than self-consistent ones by 10% in TiO2, 32% in CeO2, and within 5% of them in our other compounds that had both."], "members": [{"member": "HfO2", "r²SCAN+rVV10": 7.87, "one-shot HSE06": 8.61, "HSE06": 8.63}, {"member": "ZrO2", "r²SCAN+rVV10": 7.83, "one-shot HSE06": 8.57, "HSE06": 8.59}, {"member": "Hf0.5Zr0.5O2", "r²SCAN+rVV10": 7.84, "one-shot HSE06": 8.57, "HSE06": 8.59}], "agreement": {"margin": 0.05, "all methods": {"on_each_member's_sign": {"agree": 3, "disagree": 0}, "on_each_pair's_order": {"agree": 0, "disagree": 0, "too_close_to_tell": 3}}, "one-shot HSE06 against r²SCAN+rVV10": {"on_each_member's_sign": {"agree": 3, "disagree": 0}, "on_each_pair's_order": {"agree": 0, "disagree": 0, "too_close_to_tell": 3}, "mean_difference": 0.737, "mean_absolute_difference_as_percent_of_the_mean_size": 9.4, "mean_absolute_difference_in_changes_between_members_as_percent_of_their_mean_size": null}, "HSE06 against r²SCAN+rVV10": {"on_each_member's_sign": {"agree": 3, "disagree": 0}, "on_each_pair's_order": {"agree": 0, "disagree": 0, "too_close_to_tell": 3}, "mean_difference": 0.757, "mean_absolute_difference_as_percent_of_the_mean_size": 9.6, "mean_absolute_difference_in_changes_between_members_as_percent_of_their_mean_size": null}}}, {"quantity": "the energy of the change from the bare film, against free HF at 0 K, in eV for each (HF taken up)", "methods_and_checks": ["Single points, in VASP unless another code is named, on r²SCAN+rVV10 structures that the learned potential PET-MAD searched, at 0 K with static nuclei. One-shot HSE06 is HSE06's energy and levels on r²SCAN+rVV10's orbitals, without self-consistency. It hasn't been checked against measurements. A search with twice the effort, from another seed, found a lower form, by over 0.02 J/m², in 3 of 34 films with an ending or moved ions that keep their phase. The largest gain was 0.09 J/m², or 8% of their mean surface energy. The records give the forms so found, but a film with no such start may have missed as much."], "members": [{"member": "HfO2", "r²SCAN+rVV10": -2.101, "r²SCAN": -2.0, "PBEsol": -1.863, "LDA": -2.272, "one-shot HSE06": -1.787, "HSE06": -1.79}, {"member": "ZrO2", "r²SCAN+rVV10": -1.961, "r²SCAN": -1.864, "PBEsol": -1.749, "LDA": -2.149, "one-shot HSE06": -1.689, "HSE06": -1.696}, {"member": "Hf0.5Zr0.5O2", "r²SCAN+rVV10": -2.019, "r²SCAN": -1.92, "PBEsol": -1.797, "LDA": -2.201, "one-shot HSE06": -1.728, "HSE06": -1.732}], "agreement": {"margin": 0.03, "all methods": {"on_each_member's_sign": {"agree": 3, "disagree": 0}, "on_each_pair's_order": {"agree": 3, "disagree": 0}}, "r²SCAN against r²SCAN+rVV10": {"on_each_member's_sign": {"agree": 3, "disagree": 0}, "on_each_pair's_order": {"agree": 3, "disagree": 0}, "mean_difference": 0.099, "mean_absolute_difference_as_percent_of_the_mean_size": 4.9, "mean_absolute_difference_in_changes_between_members_as_percent_of_their_mean_size": 2.9}, "PBEsol against r²SCAN+rVV10": {"on_each_member's_sign": {"agree": 3, "disagree": 0}, "on_each_pair's_order": {"agree": 3, "disagree": 0}, "mean_difference": 0.224, "mean_absolute_difference_as_percent_of_the_mean_size": 11.1, "mean_absolute_difference_in_changes_between_members_as_percent_of_their_mean_size": 18.6}, "LDA against r²SCAN+rVV10": {"on_each_member's_sign": {"agree": 3, "disagree": 0}, "on_each_pair's_order": {"agree": 3, "disagree": 0}, "mean_difference": -0.18, "mean_absolute_difference_as_percent_of_the_mean_size": 8.9, "mean_absolute_difference_in_changes_between_members_as_percent_of_their_mean_size": 12.1}, "one-shot HSE06 against r²SCAN+rVV10": {"on_each_member's_sign": {"agree": 3, "disagree": 0}, "on_each_pair's_order": {"agree": 3, "disagree": 0}, "mean_difference": 0.292, "mean_absolute_difference_as_percent_of_the_mean_size": 14.4, "mean_absolute_difference_in_changes_between_members_as_percent_of_their_mean_size": 30.0}, "HSE06 against r²SCAN+rVV10": {"on_each_member's_sign": {"agree": 3, "disagree": 0}, "on_each_pair's_order": {"agree": 3, "disagree": 0}, "mean_difference": 0.288, "mean_absolute_difference_as_percent_of_the_mean_size": 14.2, "mean_absolute_difference_in_changes_between_members_as_percent_of_their_mean_size": 32.9}}}, {"quantity": "the mean surface stress, in N/m", "methods_and_checks": ["Single points, in VASP unless another code is named, on r²SCAN+rVV10 structures that the learned potential PET-MAD searched, at 0 K with static nuclei. One-shot HSE06 is HSE06's energy and levels on r²SCAN+rVV10's orbitals, without self-consistency. It hasn't been checked against measurements. A search with twice the effort, from another seed, found a lower form, by over 0.02 J/m², in 3 of 34 films with an ending or moved ions that keep their phase. The largest gain was 0.09 J/m², or 8% of their mean surface energy. The records give the forms so found, but a film with no such start may have missed as much."], "members": [{"member": "HfO2", "r²SCAN+rVV10": 1.35}, {"member": "ZrO2", "r²SCAN+rVV10": 1.28}, {"member": "Hf0.5Zr0.5O2", "r²SCAN+rVV10": 1.26}]}]}